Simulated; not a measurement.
{"formula": "SrPt1.5Cu0.5Sb2", "space_group": "P4/nmm", "property": "random alloy", "of": {"alloy": "Sr(Pt1-xCux)2Sb2", "x": 0.25}, "method": {"name": "r²SCAN on a special quasirandom cell of 50 atoms, at 0 K and without the entropy of mixing", "program": "The DFT code, and icet 4.0 for the arrangement", "known_error": "We have no test on such alloys, and in our tests on eight alloys of two metals, the mixing energy missed the measured or fitted one by 17 meV per atom on average, and by 48 in Cu–Au."}, "notes": ["Neither end member was found to have moments, and the cell was calculated without spin.", "The distances are means over each shared site's 4 or 5 nearest atoms in the structure that is given, and leave out any bond that the cell has formed since.", "Cu is spread evenly over 2 kinds of site, though real atoms may prefer one.", "The formation energy is relative to fcc Sr (ferromagnetic in r²SCAN, unlike the real metal; the moments lower that metal by about 8 meV per Sr atom), fcc Cu, fcc Pt and rhombohedral Sb."], "caution": "Some of these results are doubtful; see the notes after them.", "structure": {"origin_choice": 2, "cell": {"a": 4.7, "c": 10.504}, "sites": [["Sr", "2c", 0.25, 0.25, 0.2427], [{"Pt": 0.75, "Cu": 0.25}, "2a", 0.75, 0.25, 0], [{"Pt": 0.75, "Cu": 0.25}, "2c", 0.25, 0.25, 0.6255], ["Sb", "2b", 0.75, 0.25, 0.5], ["Sb", "2c", 0.25, 0.25, 0.8764]], "relaxed_in": "r²SCAN", "starting_structure": "one between the relaxed SrPt2Sb2 and SrCu2Sb2, both begun in the structure of SrPt2Sb2, which is a calculated one from the Materials Cloud three-dimensional crystals database, as copied in the data set Massive Atomic Diversity"}, "values": {"mixing_energy_meV_per_atom": -0.2, "interaction_parameter_eV_per_shared_site": -0.003, "formation_energy_eV_per_atom": -0.762, "density_g_per_cm3": 9.4, "volume_Å3_per_atom": 23.17, "volume_above_vegards_law_percent": 0.2, "mean_lengths_of_the_given_structures_bonds_Å": {"Pt–Sb": 2.7, "Cu–Sb": 2.68}}, "ground_state": {"method": "r²SCAN", "program": "dft", "energy_above_hull_meV_per_atom": 51}, "notes_on_the_results": {"notes": ["The cell didn't keep the structure that is given, since the atoms of one kind of site moved 0.30 Å together, so its values are those of a distorted form.", "By a learned potential, SrPt2Sb2 would distort in this structure and gain 24 meV per atom. Its energy and volume leave that out, while the alloy's cell was free to distort, so the mixing energy may be too low, and the departure from Vegard's law may be the distortion's.", "By a learned potential, SrCu2Sb2 would distort in this structure and gain 3 meV per atom. Its energy and volume leave that out, while the alloy's cell was free to distort, so the mixing energy may be too low, and the departure from Vegard's law may be the distortion's.", "Among measured and predicted phases the hull is of SrPtSb (I4_1md), PtSb2 (Pa-3) and Cu, and lies 51 meV per atom below the end members in this structure, from which the mixing energy is taken.", "The mixing energy takes the end members on the cell's own k-points, and would be −0.2 meV per atom with them on their usual meshes. In our tests on small cells of metals, the k-points left errors of up to 4 meV per atom in the mixing energy.", "The structure is the supercell's average, in SrPt2Sb2's symmetry, and the atoms lie up to 0.37 Å from its sites. A learned potential took the relaxation's first steps, and DFT finished it."]}, "run_times": {"this_property": ["r²SCAN single point, 8 runs (10 atoms): from 5 s (144 k-points, light settings) to 27 s (144 k-points, spin-polarised, light settings) on 4 vCPUs (AMD EPYC), summing to 91 s.", "r²SCAN single point, 3 runs (20 atoms, 72 k-points, spin-polarised, light settings): 11 s each on 16 vCPUs (AMD EPYC), summing to 33 s.", "r²SCAN relaxation (10 atoms, 192 k-points, 4 steps): 8 s on 16 vCPUs (AMD EPYC).", "r²SCAN single point with band energies (10 atoms, 196 k-points, bands at 121 k-points): 11 s on 16 vCPUs (AMD EPYC).", "r²SCAN single point with density of states (10 atoms, 72 k-points, 576-point k-mesh for the density of states): 10 s on 4 vCPUs (AMD EPYC).", "r²SCAN+SOC single point with density of states (10 atoms, 72 k-points, 576-point k-mesh for the density of states): 22 s on 16 vCPUs (AMD EPYC).", "The learned potential PET-MAD, first guess at the structure, which DFT may not use (10 atoms): 20 s on 4 vCPUs (AMD EPYC).", "r²SCAN single point, 8 runs: from 9 s (10 atoms, 144 k-points, light settings) to 36 s (20 atoms, 72 k-points, spin-polarised, light settings) on 4 vCPUs (AMD EPYC), summing to 2.4 min.", "r²SCAN single point, 5 runs: from 16 s (20 atoms, 72 k-points, spin-polarised, light settings) to 3.6 min (50 atoms, 96 k-points) on 16 vCPUs (AMD EPYC), summing to 5.5 min.", "r²SCAN relaxation, 2 runs: 7 s (10 atoms, 192 k-points, 4 steps) and 4.8 min (50 atoms, 36 k-points, 8 steps) on 16 vCPUs (AMD EPYC).", "r²SCAN single point with band energies (10 atoms, 196 k-points, bands at 121 k-points): 13 s on 16 vCPUs (AMD EPYC).", "The learned potential PET-MAD, relaxations of the shaken end members, with the choice of their supercell (50 atoms): 63 s on 4 vCPUs (Intel Xeon).", "icet and the learned potential PET-MAD, search for a special quasirandom structure, and its relaxation to start DFT from (50 atoms): 57 s on 4 vCPUs (Intel Xeon).", "r²SCAN relaxation, unconverged (50 atoms, 36 k-points, 6 steps): 4.2 min on 16 vCPUs (AMD EPYC).", "Together these used 4.7 vCPU-hours.", "Of these, the runs added for a random alloy's supercell (methods run: r²SCAN, a learned potential) used 4.6 vCPU-hours.", "A calculation may also rest on runs that weren't added for it.", "Its runs, timed or not, include those on its pure end members."]}}